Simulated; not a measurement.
{"formula": "Sm3NS3", "space_group": "Pnma", "property": "infrared spectrum", "method": {"name": "r²SCAN, from the harmonic vibrations at Γ and the Born charges", "program": "our DFT code", "known_error": "In our tests of r²SCAN on 200 measured infrared and Raman lines of 41 crystals, half of the frequencies were within 1.6% and nine in ten within 7%, soft ones worst, but no intensity was compared with a measurement; none of those tests used our PAW files with 4f in the core."}, "notes": ["By symmetry, the optical modes are 14Ag + 7B1g + 14B2g + 7B3g, seen in Raman spectra alone; 13B1u + 6B2u + 13B3u, seen in infrared spectra alone; and 7Au, seen in neither.", "Only a few kinds of bond are examined in naming a mode's motion, so it may also stretch others.", "The lines are at their harmonic, transverse frequencies. Stability away from Γ wasn't calculated. Intensities are areas, averaged over directions and for a mole of the formula as it's written. A relative one has the largest as 100, and is null where symmetry forbids the line. Brackets give the direction of the field that is absorbed. Only the main shares of the kinetic energy are given.", "The remaining notes are on the crystal's structure and ground state.", "Sm is calculated as trivalent, with its 4f electrons held in the core, so their moment and levels are left out. Its PAW file is pslibrary's, regenerated with an added f projector that was set by agreement with VASP.", "Sm's empty 4f level may really lie below the conduction band, and narrow the gap.", "The gap in r²SCAN is typically 20 to 30% too narrow, by our tests."], "caution": "Some of these results are doubtful; see the notes after them.", "values": {"infrared_active_lines": 32, "strongest_line_cm-1": 189, "its_intensity_km_per_mol": 1125, "total_intensity_km_per_mol": 5835, "highest_polar_longitudinal_frequency_cm-1": 598, "lines": [{"frequency_cm-1": 42, "symmetry": "Ag", "relative_intensity": null, "raman_active": true, "kinetic_energy": "Sm 85%"}, {"frequency_cm-1": 42, "symmetry": "Au", "relative_intensity": null, "raman_active": false, "kinetic_energy": "Sm 83%"}, {"frequency_cm-1": 49, "symmetry": "B1g", "relative_intensity": null, "raman_active": true, "kinetic_energy": "Sm 87%"}, {"frequency_cm-1": 50, "symmetry": "B3u (∥ a)", "relative_intensity": 0, "raman_active": false, "kinetic_energy": "Sm 92%"}, {"frequency_cm-1": 54, "symmetry": "B2g", "relative_intensity": null, "raman_active": true, "kinetic_energy": "Sm 88%"}, {"frequency_cm-1": 54, "symmetry": "B3g", "relative_intensity": null, "raman_active": true, "kinetic_energy": "Sm 86%"}, {"frequency_cm-1": 62, "symmetry": "B3u (∥ a)", "relative_intensity": 0, "raman_active": false, "kinetic_energy": "Sm 78%, S 22%"}, {"frequency_cm-1": 67, "symmetry": "B1u (∥ c)", "relative_intensity": 1, "raman_active": false, "kinetic_energy": "Sm 85%, S 15%"}, {"frequency_cm-1": 69, "symmetry": "Ag", "relative_intensity": null, "raman_active": true, "kinetic_energy": "Sm 96%"}, {"frequency_cm-1": 72, "symmetry": "Au", "relative_intensity": null, "raman_active": false, "kinetic_energy": "Sm 90%"}, {"frequency_cm-1": 79, "symmetry": "B1u (∥ c)", "relative_intensity": 2, "raman_active": false, "kinetic_energy": "Sm 90%"}, {"frequency_cm-1": 80, "symmetry": "B3g", "relative_intensity": null, "raman_active": true, "kinetic_energy": "Sm 93%"}, {"frequency_cm-1": 80, "symmetry": "B2g", "relative_intensity": null, "raman_active": true, "kinetic_energy": "Sm 87%"}, {"frequency_cm-1": 82, "symmetry": "Ag", "relative_intensity": null, "raman_active": true, "kinetic_energy": "Sm 90%"}, {"frequency_cm-1": 83, "symmetry": "B2u (∥ b)", "relative_intensity": 0, "raman_active": false, "kinetic_energy": "Sm 94%"}, {"frequency_cm-1": 85, "symmetry": "B1g", "relative_intensity": null, "raman_active": true, "kinetic_energy": "Sm 95%"}, {"frequency_cm-1": 95, "symmetry": "B2g", "relative_intensity": null, "raman_active": true, "kinetic_energy": "Sm 94%"}, {"frequency_cm-1": 102, "symmetry": "B1g", "relative_intensity": null, "raman_active": true, "kinetic_energy": "Sm 97%"}, {"frequency_cm-1": 102, "symmetry": "B3g", "relative_intensity": null, "raman_active": true, "kinetic_energy": "Sm 97%"}, {"frequency_cm-1": 103, "symmetry": "B2u (∥ b)", "relative_intensity": 0, "raman_active": false, "kinetic_energy": "Sm 98%"}, {"frequency_cm-1": 104, "symmetry": "Au", "relative_intensity": null, "raman_active": false, "kinetic_energy": "Sm 98%"}, {"frequency_cm-1": 107, "symmetry": "B1u (∥ c)", "relative_intensity": 0, "raman_active": false, "kinetic_energy": "Sm 81%, S 19%"}, {"frequency_cm-1": 114, "symmetry": "B3u (∥ a)", "relative_intensity": 2, "raman_active": false, "kinetic_energy": "Sm 64%, S 35%"}, {"frequency_cm-1": 121, "symmetry": "B2g", "relative_intensity": null, "raman_active": true, "kinetic_energy": "Sm 94%"}, {"frequency_cm-1": 128, "symmetry": "B2g", "relative_intensity": null, "raman_active": true, "kinetic_energy": "Sm 86%"}, {"frequency_cm-1": 129, "symmetry": "Ag", "relative_intensity": null, "raman_active": true, "kinetic_energy": "Sm 85%, S 15%"}, {"frequency_cm-1": 133, "symmetry": "B1u (∥ c)", "relative_intensity": 12, "raman_active": false, "kinetic_energy": "Sm 84%, S 16%"}, {"frequency_cm-1": 140, "symmetry": "Ag", "relative_intensity": null, "raman_active": true, "kinetic_energy": "Sm 91%"}, {"frequency_cm-1": 141, "symmetry": "B3u (∥ a)", "relative_intensity": 10, "raman_active": false, "kinetic_energy": "Sm 59%, S 40%"}, {"frequency_cm-1": 151, "symmetry": "B3u (∥ a)", "relative_intensity": 0, "raman_active": false, "kinetic_energy": "Sm 82%, S 17%"}, {"frequency_cm-1": 151, "symmetry": "B1u (∥ c)", "relative_intensity": 25, "raman_active": false, "kinetic_energy": "S 56%, Sm 44%"}, {"frequency_cm-1": 164, "symmetry": "Ag", "relative_intensity": null, "raman_active": true, "kinetic_energy": "S 62%, Sm 37%"}, {"frequency_cm-1": 168, "symmetry": "Ag", "relative_intensity": null, "raman_active": true, "kinetic_energy": "S 63%, Sm 37%"}, {"frequency_cm-1": 170, "symmetry": "B3u (∥ a)", "relative_intensity": 3, "raman_active": false, "kinetic_energy": "Sm 65%, S 35%"}, {"frequency_cm-1": 175, "symmetry": "B2g", "relative_intensity": null, "raman_active": true, "kinetic_energy": "Sm 71%, S 29%"}, {"frequency_cm-1": 180, "symmetry": "B1u (∥ c)", "relative_intensity": 2, "raman_active": false, "kinetic_energy": "S 82%, Sm 16%"}, {"frequency_cm-1": 182, "symmetry": "Au", "relative_intensity": null, "raman_active": false, "kinetic_energy": "S 82%, Sm 18%"}, {"frequency_cm-1": 184, "symmetry": "B1u (∥ c)", "relative_intensity": 7, "raman_active": false, "kinetic_energy": "Sm 81%, S 18%"}, {"frequency_cm-1": 185, "symmetry": "B3u (∥ a)", "relative_intensity": 46, "raman_active": false, "kinetic_energy": "S 76%, Sm 24%"}, {"frequency_cm-1": 186, "symmetry": "B2g", "relative_intensity": null, "raman_active": true, "kinetic_energy": "S 61%, Sm 37%"}, {"frequency_cm-1": 187, "symmetry": "B3g", "relative_intensity": null, "raman_active": true, "kinetic_energy": "S 85%"}, {"frequency_cm-1": 189, "symmetry": "B2u (∥ b)", "relative_intensity": 100, "raman_active": false, "kinetic_energy": "S 81%, Sm 18%"}, {"frequency_cm-1": 190, "symmetry": "B2g", "relative_intensity": null, "raman_active": true, "kinetic_energy": "S 94%"}, {"frequency_cm-1": 191, "symmetry": "Ag", "relative_intensity": null, "raman_active": true, "kinetic_energy": "S 54%, Sm 45%"}, {"frequency_cm-1": 197, "symmetry": "B1u (∥ c)", "relative_intensity": 9, "raman_active": false, "kinetic_energy": "S 91%"}, {"frequency_cm-1": 198, "symmetry": "B1g", "relative_intensity": null, "raman_active": true, "kinetic_energy": "S 88%"}, {"frequency_cm-1": 200, "symmetry": "B2u (∥ b)", "relative_intensity": 0, "raman_active": false, "kinetic_energy": "S 97%"}, {"frequency_cm-1": 208, "symmetry": "B3u (∥ a)", "relative_intensity": 3, "raman_active": false, "kinetic_energy": "S 73%, Sm 27%"}, {"frequency_cm-1": 213, "symmetry": "Au", "relative_intensity": null, "raman_active": false, "kinetic_energy": "S 99%"}, {"frequency_cm-1": 214, "symmetry": "B1g", "relative_intensity": null, "raman_active": true, "kinetic_energy": "S 99%"}, {"frequency_cm-1": 217, "symmetry": "B3g", "relative_intensity": null, "raman_active": true, "kinetic_energy": "S 96%"}, {"frequency_cm-1": 221, "symmetry": "Au", "relative_intensity": null, "raman_active": false, "kinetic_energy": "S 92%"}, {"frequency_cm-1": 226, "symmetry": "Ag", "relative_intensity": null, "raman_active": true, "kinetic_energy": "S 89%"}, {"frequency_cm-1": 229, "symmetry": "B2u (∥ b)", "relative_intensity": 9, "raman_active": false, "kinetic_energy": "S 96%"}, {"frequency_cm-1": 231, "symmetry": "B2g", "relative_intensity": null, "raman_active": true, "kinetic_energy": "S 94%"}, {"frequency_cm-1": 232, "symmetry": "B1g", "relative_intensity": null, "raman_active": true, "kinetic_energy": "S 95%"}, {"frequency_cm-1": 236, "symmetry": "B3g", "relative_intensity": null, "raman_active": true, "kinetic_energy": "S 97%"}, {"frequency_cm-1": 237, "symmetry": "Ag", "relative_intensity": null, "raman_active": true, "kinetic_energy": "S 90%"}, {"frequency_cm-1": 250, "symmetry": "B1u (∥ c)", "relative_intensity": 19, "raman_active": false, "kinetic_energy": "S 90%"}, {"frequency_cm-1": 251, "symmetry": "B3u (∥ a)", "relative_intensity": 25, "raman_active": false, "kinetic_energy": "S 88%"}, {"frequency_cm-1": 253, "symmetry": "B2g", "relative_intensity": null, "raman_active": true, "kinetic_energy": "S 91%"}, {"frequency_cm-1": 268, "symmetry": "Ag", "relative_intensity": null, "raman_active": true, "kinetic_energy": "S 88%"}, {"frequency_cm-1": 273, "symmetry": "B2g", "relative_intensity": null, "raman_active": true, "kinetic_energy": "S 90%"}, {"frequency_cm-1": 277, "symmetry": "B1u (∥ c)", "relative_intensity": 3, "raman_active": false, "kinetic_energy": "S 89%"}, {"frequency_cm-1": 282, "symmetry": "B3u (∥ a)", "relative_intensity": 3, "raman_active": false, "kinetic_energy": "S 95%"}, {"frequency_cm-1": 287, "symmetry": "Ag", "relative_intensity": null, "raman_active": true, "kinetic_energy": "S 97%"}, {"frequency_cm-1": 304, "symmetry": "B3u (∥ a)", "relative_intensity": 3, "raman_active": false, "kinetic_energy": "S 87%"}, {"frequency_cm-1": 304, "symmetry": "B2g", "relative_intensity": null, "raman_active": true, "kinetic_energy": "S 90%"}, {"frequency_cm-1": 307, "symmetry": "B1u (∥ c)", "relative_intensity": 2, "raman_active": false, "kinetic_energy": "S 93%"}, {"frequency_cm-1": 414, "symmetry": "Au", "relative_intensity": null, "raman_active": false, "kinetic_energy": "N 96%", "motion": "stretches Sm–N"}, {"frequency_cm-1": 416, "symmetry": "B2u (∥ b)", "relative_intensity": 85, "raman_active": false, "kinetic_energy": "N 96%", "motion": "stretches Sm–N"}, {"frequency_cm-1": 416, "symmetry": "B3g", "relative_intensity": null, "raman_active": true, "kinetic_energy": "N 96%", "motion": "stretches Sm–N"}, {"frequency_cm-1": 419, "symmetry": "B1g", "relative_intensity": null, "raman_active": true, "kinetic_energy": "N 97%", "motion": "stretches Sm–N"}, {"frequency_cm-1": 461, "symmetry": "Ag", "relative_intensity": null, "raman_active": true, "kinetic_energy": "N 92%", "motion": "stretches Sm–N"}, {"frequency_cm-1": 465, "symmetry": "B3u (∥ a)", "relative_intensity": 47, "raman_active": false, "kinetic_energy": "N 92%", "motion": "stretches Sm–N"}, {"frequency_cm-1": 491, "symmetry": "B1u (∥ c)", "relative_intensity": 33, "raman_active": false, "kinetic_energy": "N 92%", "motion": "stretches Sm–N"}, {"frequency_cm-1": 491, "symmetry": "B2g", "relative_intensity": null, "raman_active": true, "kinetic_energy": "N 90%", "motion": "stretches Sm–N"}, {"frequency_cm-1": 548, "symmetry": "B3u (∥ a)", "relative_intensity": 15, "raman_active": false, "kinetic_energy": "N 95%", "motion": "stretches Sm–N"}, {"frequency_cm-1": 561, "symmetry": "B1u (∥ c)", "relative_intensity": 51, "raman_active": false, "kinetic_energy": "N 95%", "motion": "stretches Sm–N"}, {"frequency_cm-1": 565, "symmetry": "Ag", "relative_intensity": null, "raman_active": true, "kinetic_energy": "N 94%", "motion": "stretches Sm–N"}, {"frequency_cm-1": 590, "symmetry": "B2g", "relative_intensity": null, "raman_active": true, "kinetic_energy": "N 94%", "motion": "stretches Sm–N"}]}, "structure": {"cell": {"a": 12.165, "b": 3.944, "c": 13.036}, "sites": [["Sm", "4c", 0.0456, 0.25, 0.1464], ["Sm", "4c", 0.0732, 0.25, 0.6298], ["Sm", "4c", 0.2154, 0.25, 0.863], ["N", "4c", 0.0396, 0.25, 0.7981], ["S", "4c", 0.0889, 0.25, 0.3959], ["S", "4c", 0.274, 0.25, 0.1935], ["S", "4c", 0.3655, 0.25, 0.4928]], "relaxed_in": "r²SCAN", "starting_structure": "a calculated one from the Materials Project"}, "ground_state": {"method": "r²SCAN", "program": "our DFT code", "energy_above_hull_meV_per_atom": 0, "magnetic_order_without_4f_moments": "none"}, "notes_on_the_results": {"notes": ["The second strongest line, at 416 cm⁻¹, is 85% as strong as the strongest, so a small error could make them change places.", "The Born charges, as means over directions and each element's atoms, are 3.92 for Sm, −3.74 for N and −2.68 for S. A line's dipole needn't follow from the mean Born charges, since their principal values run from −3.13 to −2.06 for S."]}, "run_times": {"this_property": ["Our DFT code, r²SCAN DFPT Γ-point phonons, permittivity and Born charges with their ground state (28 atoms, 24 k-points, 160-point k-mesh for the field's response in a reduced basis): 34 min on 16 vCPUs (Intel Xeon)."]}}